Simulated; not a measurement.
{"formula": "Li2ZrF6", "space_group": "P-31m", "property": "relaxed structure and ground state", "method": {"name": "RPBE", "program": "dft", "in_general": "The crystal is relaxed with density functional theory in a plane-wave PAW code, using RPBE, a GGA functional, with spin. DFT starts from a learned potential's guess (PET-MAD or PET-OMat) where that lies near the starting structure, and from the starting structure too where the guess goes far. A few collinear magnetic orders are tried wherever a moment survives, and the relaxation keeps the starting symmetry unless such an order lowers it. All this is at 0 K, for perfectly ordered crystals, without zero-point energy, spin–orbit coupling, a Hubbard U or long-range dispersion forces."}, "structure": {"cell": {"a": 5.18, "c": 4.779}, "sites": [["Li", "2c", "1/3", "2/3", 0], ["Zr", "1b", 0, 0, 0.5], ["F", "6k", 0.3201, 0, 0.2477]], "relaxed_in": "RPBE", "starting_structure": "a measured one from the Crystallography Open Database", "before_relaxation": {"space_group": "P-31m", "cell": {"a": 4.973, "c": 4.658}, "sites": [["Li", "2c", "1/3", "2/3", 0], ["Zr", "1b", 0, 0, 0.5], ["F", "6k", 0.3276, 0, 0.245]]}}, "values": {"volume_Å3_per_atom": 12.34, "density_g_per_cm3": 3.28, "formation_energy_eV_per_atom": -3.325, "band_gap_eV": 6.72, "least_direct_gap_eV": 6.77, "magnetic_order": "none"}, "measured": ["Measured at an unlisted temperature: a = 4.973 Å and c = 4.658 Å (Brunton, Acta Crystallographica B 29, 2294, 1973; COD 2106851). The relaxed volume is 11.3% larger. In the measured cell, the relaxed fractional coordinates put every atom within 0.04 Å of its measured place."], "notes_on_the_results": {"notes": ["Relaxed Li₂ZrF₆: space group P-31m, 9 atoms in the primitive cell, 12.34 Å³ per atom, 3.28 g/cm³", "Neighbours: Li has 6 F at 2.12 Å [LiF₆ octahedron, angles 86 to 92°]. Zr has 6 F at 2.05 Å [ZrF₆ octahedron]. F has 1 Zr at 2.05 Å and 2 Li at 2.12 Å. The shortest Li–Li distance is 2.99 Å and Li–Zr 3.83 Å.", "Formation energy: −3.325 eV per atom, from bcc Li (space group Im-3m), hcp Zr (space group P6_3/mmc) and F₂ molecules.", "Magnetism: no moments survive from a start with parallel spins.", "Band gap (RPBE): 6.72 eV, indirect, from Γ to M. The least direct gap is 6.77 eV, at a point near k = (0.56, −0.12, 0.18). Here k is in the reciprocal axes of the conventional cell."]}, "run_times": {"this_calculation": ["RPBE single point, 2 runs (9 atoms): 4 s (5×5×5 k-mesh, spin-polarised) and 4 s (392 k-points) on 4 vCPUs (AMD EPYC).", "RPBE relaxation (9 atoms, 5×5×5 k-mesh, 6 steps): 5 s on 4 vCPUs (AMD EPYC).", "RPBE single point with band energies, 3 runs (9 atoms, 96 k-points): from 3 s (bands at 59 k-points) to 4 s (bands at 82 k-points) on 4 vCPUs (AMD EPYC), summing to 10 s.", "Together these used 92 vCPU-seconds."]}}